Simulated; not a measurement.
{"formula": "TiVMo2", "space_group": "P4/mmm", "property": "orbital make-up of the electronic states", "method": {"name": "r²SCAN, with Löwdin's projections of the states", "program": "our DFT code", "known_error": "In our tests on 61 crystals, our DFT code and VASP agreed within 0.05 eV on a centre and 1 point on a share nine times in ten, but another choice of orbitals often changes a share by 10 to 60% of itself, and typically moves a centre by 0.1 eV, or by 0.3 for an early metal's d and 0.7 for a metal's p."}, "notes": ["Our DFT code projects the states on free atoms' orbitals, made orthogonal by Löwdin's method, and our own script averages over energy, so counts and shares are approximate.", "A shell's centre is the mean energy of the middle 80% of its filled states, over all its element's atoms, and its marks are the means around their 10% and 90% points. Its count includes its share of the bonds, so a formally empty shell has one too.", "Energies are from the Fermi level, and states are counted down to −17 eV. A shell may have gaps between its marks, so its centre is a mean and needn't be a level. Weight in a distant band can pull a mark far out, and the centre too.", "Densities of states are of both spins, and are converged to about 5%, except beside narrow peaks and in dips. Those at the Fermi level are averaged over about 0.1 eV, so beside a steep edge they take in its tail.", "The rest of the states lies in shells that aren't named, such as most elements' outer s, or in no orbital, as between the atoms. Most metals' empty p shells aren't projected on, so their neighbours' counts and shares take in part of that weight."], "structure": {"cell": {"a": 3.086, "c": 6.294}, "sites": [["Ti", "1a", 0, 0, 0], ["V", "1b", 0, 0, 0.5], ["Mo", "2h", 0.5, 0.5, 0.2616]], "relaxed_in": "r²SCAN", "starting_structure": "a calculated one from the Alexandria database"}, "values": {"filled_shells": {"Ti 3d": {"electrons_per_atom": 2.8, "centre_eV": -1.44, "lower_mark_eV": -3.3, "upper_mark_eV": -0.2}, "V 3d": {"electrons_per_atom": 3.9, "centre_eV": -1.55, "lower_mark_eV": -3.3, "upper_mark_eV": -0.3}, "Mo 4d": {"electrons_per_atom": 5.4, "centre_eV": -1.92, "lower_mark_eV": -3.5, "upper_mark_eV": -0.4}}, "states_at_the_fermi_level_per_eV_per_atom": 1.3, "mean_states_per_eV_per_atom_in_ranges_from_the_fermi_level": {"−1.5 to 0 eV": 1.41, "−0.3 to 0 eV": 1.59, "0 to 0.3 eV": 0.92, "0 to 1.5 eV": 0.58}, "shares_at_the_fermi_level_percent": {"Mo 4d": 42, "Ti 3d": 22, "V 3d": 21, "the rest": 15}, "states_at_the_fermi_level_per_eV_per_atom_of_its_element": {"Ti 3d": 1.14, "V 3d": 1.11, "Mo 4d": 1.09}}, "ground_state": {"method": "r²SCAN", "program": "our DFT code", "energy_above_hull_meV_per_atom": 64, "magnetic_order": "none"}, "notes_on_the_results": {"notes": ["Within 1.5 eV of the Fermi level the density of states, per eV and atom and averaged over about 0.1 eV, is highest (1.79) at −0.35 eV. Within 1.5 eV of the Fermi level it is lowest (0.37) at +1.30 eV."]}, "run_times": {"this_property": ["Our DFT code, r²SCAN single point with density of states (4 atoms, 864 k-points, 4,851-point k-mesh for the density of states): 24 s on 4 vCPUs (Intel Xeon)."]}}